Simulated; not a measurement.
{"formula": "Ti3Co2Ir", "space_group": "P4/mmm", "property": "magnetic ground state among collinear orders", "method": {"name": "r²SCAN", "program": "dft", "known_error": "On metals of V to Ni other than oxides and halides in our tests, it told rightly whether a magnet has a net moment or is an antiferromagnet in 82 of 96, made strong magnets' net moments 14% too large on average, and gave moments to 13 of 22 that have no magnetic order. Its competing phases and elements may have used any of our builds. Put on one zero, their energies agreed within 0.13 meV per atom in nine of ten, but about one magnetic run in fifty ended in another state."}, "notes": ["The moments are spins alone, and a site's is that within a sphere whose radius is about 0.4 of its atom's shortest bond.", "A label such as Ti1 counts that element's sites, in the structure's order.", "The values with spin–orbit coupling rest on a further run, with no atom moved and the spins started along c. All the others leave it out.", "The polarisation is averaged over about 0.1 eV.", "Moments that are too large can reverse the polarisation's sign, as they do in iron.", "r²SCAN puts the magnetic metals Cr, Fe and Co too low in energy beside many of their compounds, so one that has been made can seem unstable, most of all where that element is among its competing phases.", "In our tests r²SCAN made most magnetic metals' net moments too large, a few by over half. A weak moment can be several times too large, and even a large one may not be real."], "caution": "Some of these results are doubtful; see the notes after them.", "values": {"magnetic_order": "ferromagnetic", "kind_of_order_is_decided_in_this_method": false, "net_moment_μB_per_formula_unit": 2.54, "magnetisation_T": 0.36, "site_moments_μB": {"Ti1": -0.19, "Co": 1.52, "Ir": 0.06}, "spin_polarisation_at_fermi_level_percent": 67, "with_spin_orbit": {"sizes_of_spin_moments_μB": {"Ti": {"from": 0.02, "to": 0.2}, "Co": 1.51}, "net_spin_moment_μB_per_formula_unit": 2.52}, "without_it_on_the_same_k_points": {"sizes_of_spin_moments_μB": {"Ti": {"from": 0.02, "to": 0.2}, "Co": 1.52}, "net_spin_moment_μB_per_formula_unit": 2.52}, "list_of_orders": [{"order": "parallel spins", "energy_meV_per_magnetic_atom": 0}, {"order": "spins opposed in none of the Co–Co pairs at 3.02 Å, none at 4.27 Å and all at 6.13 Å", "energy_meV_per_magnetic_atom": 3.9}, {"order": "spins opposed in 1/5 of the Co–Co pairs at 3.02 Å, 3/8 at 4.27 Å and none at 6.13 Å", "energy_meV_per_magnetic_atom": 21}, {"order": "spins opposed in 1/5 of the Co–Co pairs at 3.02 Å, half at 4.27 Å and none at 6.13 Å", "energy_meV_per_magnetic_atom": 53}, {"order": "spins opposed in all of the Co–Co pairs at 3.02 Å, none at 4.27 Å and all at 6.13 Å", "energy_meV_per_magnetic_atom": 111}]}, "structure": {"cell": {"a": 3.017, "c": 9.143}, "sites": [["Ti", "1a", 0, 0, 0], ["Ti", "2g", 0, 0, 0.3223], ["Co", "2h", 0.5, 0.5, 0.165], ["Ir", "1d", 0.5, 0.5, 0.5]], "relaxed_in": "r²SCAN", "starting_structure": "a calculated one from the Alexandria database"}, "ground_state": {"method": "r²SCAN", "program": "dft", "energy_above_hull_meV_per_atom": 24}, "notes_on_the_results": {"notes": ["By their coarse meshes of k-points, the list's energies can be several meV off.", "The magnetic order is undecided, since the lowest states are too close to rank with confidence. One of them has opposed spins and no net moment, and the values are for another.", "This is the lowest state found from 14 collinear starts. The list's distances and energies, per Co, are from rougher runs with fewer k-points, on the structure relaxed from parallel spins. With the two compared states relaxed and with the full k-points, the best other state lies 3.8 meV per Co higher. The list leaves out further states, from +55 up."]}}